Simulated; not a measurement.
{"formula": "Li3VO4", "space_group": "Pmn2_1", "property": "electronic permittivity and Born charges", "method": {"name": "HSE06 perturbation theory, with the ions held, on the structure from r²SCAN", "program": "dft", "known_error": "In our tests of HSE06 on 19 crystals without moments, the electronic permittivity was typically 2% from the measured one, and at worst 35% too low."}, "notes": ["The indices and the reflectance, at normal incidence, hold well below the gap and above the vibrations, and the polarisability is by Clausius and Mossotti's relation. A single permittivity is a mean over directions, and the single index and the reflectance follow from the mean electronic permittivity. The principal indices are listed lowest first, and the birefringence is their spread.", "Tensors have x along a and y in the plane of a and b, and a Born tensor is that of the atom at its site's listed position, with a row for each direction of the field. An element's sites are numbered in the structure's order.", "The structure's stability wasn't tested in HSE06.", "The remaining notes are on the crystal's structure and ground state.", "In a chromate or an alkali metal's vanadate, the gap in r²SCAN can be too wide, as four were by 15 to 23% in our tests."], "structure": {"cell": {"a": 6.286, "b": 5.413, "c": 4.923}, "sites": [["Li", "2a", 0, 0.1675, 0], ["Li", "4b", 0.2475, 0.3322, 0.4996], ["V", "2a", 0, 0.8303, 0.4907], ["O", "2a", 0, 0.1313, 0.5988], ["O", "2a", 0, 0.8274, 0.1436], ["O", "4b", 0.2247, 0.6802, 0.6005]], "relaxed_in": "r²SCAN", "starting_structure": "a measured one from the Crystallography Open Database"}, "values": {"electronic_permittivity": 2.98, "refractive_index": 1.73, "principal_refractive_indices": [1.701, 1.732, 1.748], "birefringence": 0.046, "reflectance_below_the_gap": 0.071, "electronic_polarisability_Å3_per_formula_unit": 7.95, "electronic_permittivity_tensor": [[3.0, 0, 0], [0, 2.89, 0], [0, 0, 3.05]], "born_charges_e": [{"site": "Li1", "mean": 1.11, "tensor": [[1.35, 0, 0], [0, 0.85, 0.07], [0, -0.28, 1.13]]}, {"site": "Li2", "mean": 1.11, "tensor": [[0.98, -0.17, -0.16], [0.18, 1.25, 0.03], [0.22, -0.15, 1.11]]}, {"site": "V", "mean": 3.4, "tensor": [[3.5, 0, 0], [0, 3.09, -0.01], [0, 0.06, 3.62]]}, {"site": "O1", "mean": -1.63, "tensor": [[-1.06, 0, 0], [0, -2.55, -0.51], [0, -0.54, -1.29]]}, {"site": "O2", "mean": -1.66, "tensor": [[-1.01, 0, 0], [0, -0.87, 0], [0, -0.03, -3.11]]}, {"site": "O3", "mean": -1.72, "tensor": [[-2.37, 0.85, -0.53], [0.58, -1.51, 0.26], [-0.53, 0.24, -1.29]]}]}, "ground_state": {"method": "r²SCAN", "program": "dft", "energy_above_hull_meV_per_atom": 0, "magnetic_order": "none"}, "run_times": {"this_property": ["HSE06 single point (16 atoms, 3×3×3 k-mesh): 11 s on 16 vCPUs (AMD EPYC).", "HSE06 DFPT permittivity and Born charges with their ground state (16 atoms, 3×3×3 k-mesh, further k-points of its own for the field's response): 33 s on 16 vCPUs (AMD EPYC).", "Together these used 12 vCPU-minutes."]}}